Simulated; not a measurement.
{"title": "A matched pair for the selective deposition of Ru: Ru(EtCp)(dmpd), with BuPO₃H₂ as the inhibitor, on Ru(0001) and on SiOCH", "precursor": "Ru(EtCp)(dmpd) [(2,4-dimethylpentadienyl)(ethylcyclopentadienyl)ruthenium]", "inhibitor": "BuPO₃H₂ [butylphosphonic acid]", "co-reactant": "H₂ [hydrogen]", "series": ["Selective deposition: each precursor, after BuPO₃H₂ [butylphosphonic acid], on two surfaces. The first is bare Ru(0001), and the second is methylated amorphous SiO₂ (a model of SiOCH), with 2.8 Si–CH₃ and 1.4 OH per nm²", "Selective deposition: Ru(EtCp)(dmpd) [(2,4-dimethylpentadienyl)(ethylcyclopentadienyl)ruthenium], after each inhibitor, on two surfaces. The first is bare Ru(0001), and the second is methylated amorphous SiO₂ (a model of SiOCH), with 2.8 Si–CH₃ and 1.4 OH per nm²"], "method": "Plane-wave PAW DFT, on periodic slabs. Learned potentials quenched any glass and proposed the poses and paths, and r²SCAN+rVV10 refined the lowest, so it gives the structures, bond lengths and charges. The other functionals' energies are single points on those structures, with hybrids only where the slab has a gap. A lower pose or path may exist, and only a few sorts of first reaction were searched. On a layer those were up to three sorts at what is left of the surface, and one attack on the inhibitor.", "known_errors": "Such calculations failed our test of whether they predict a measured selectivity. A kinetic rule, which we fixed beforehand, turned their energies into a call of growth on one surface, on the other, or with no selectivity. It was right for 22 of 50 published cases (44%), where always saying “no selectivity” is right for 25. Of the 25 selective cases it got 6 and had 3 backwards, and it called 9 of the other 25 selective. Where all the functionals agreed it was right for 19 of 38. On 24 further cases it got 11, as does that same guess. This tests the slabs, the energies and that rule together, and says nothing of any one energy's accuracy. The simpler comparisons of rates that are given here weren't tested themselves, and neither they nor the methods' agreement should be read as a forecast of whether or where a film grows. Each surface is one small, ideal patch, which is taken to stay as it is. A rate is that of the most reactive site that was found, however scarce, so a face with few such sites can seem as reactive as one with many. Steps, grain boundaries, dirt, later reactions, the precursor's decomposition in the gas and the growth of nuclei are left out, so a ratio of first steps' rates isn't a film's selectivity. This method's transition states missed our check against measurements: r²SCAN+rVV10 put 18 of 19, mostly of small molecules on silicon and metals, lower against the gas than experiments do, and was off by 0.38 eV on average (76% of their mean size, or 3.7 decades in a rate at 250 °C), and rev-vdW-DF2 by 0.30 eV (59%). A second check judged r²SCAN+rVV10's mean errors by pass marks that we fixed beforehand. Its measurements are mostly of small molecules, and its desorptions mostly of weakly bound ones, near 200 K. The 55 free-energy barriers to desorption from metals were 22% off, mostly too high, which passes, but is no better than guessing one value for all (rev-vdW-DF2 was 30% off, mostly too low, and misses). Without Au and Ag r²SCAN+rVV10's error is 32%, which would miss. The 31 on bare oxides and graphite were 18% off, which passes (rev-vdW-DF2 was 29% off, and misses). The 20 prefactors of desorption were 1.5 decades off, mostly too high, which only just passes, but is no better than guessing one value for all. The 16 free-energy barriers to a first reaction on metals were 26% off, mostly too low, which misses (rev-vdW-DF2 was 26% off, mostly too low, and misses). The 14 free-energy barriers to a layer's decomposition on metals were 51% off, mostly too high, which misses, and is no better than guessing one value for all (rev-vdW-DF2 was 50% off, and misses). The worst was four times too high, in a perfect layer that left its fragments no free site, and 3 more layers gave no value. The 10 chances that a precursor reacts at a collision were 4.2 decades off, too high in 8, which misses, and is no better than guessing one value for all (rev-vdW-DF2 was 4.0 decades off, too high in 8, and misses). About half of those references are our estimates from the dose that saturates a face, whereas the calculation is for its best site. The 12 chances that H₂ or CH₄ reacts at a collision with a metal were 1.6 decades off, too high in 12, which passes (rev-vdW-DF2 was 1.0 decades off, too high in 10, and passes). The 43 full layers' densities were 27% off, which misses. On metals the outcome was right for 42 of 43 molecules that react on heating, and 18 of 27 that leave whole, which misses. Another 5 of its slowest cases hadn't ended. No rate was checked for a precursor of Mo, Ru or Hf, on a native oxide, or for any precursor on a layer. The SiOCH slab may not be in its lowest form. ", "definitions": "Energies are electronic ones, in eV, with no zero-point term. A binding energy, a top and a reaction energy count from the surface and the molecule apart, and are negative where they lie lower. A reaction's top is its highest saddle, or what stands in for one, and its products may lie higher still. Its barrier is that top above the whole molecule's bound state, as it's given. No barrier was searched between that state and the gas or a path's start, so the desorption barrier is taken as the binding's size. A reaction's values are those of the site where its path was followed, and its product may lie lower at another. A table of the fastest reaction's rates takes each method's own fastest at each temperature. But on a layer each reaction's way in from the gas was followed too, and gives the top where it's the harder step. A layer's loss counts from the intact layer, with any co-reactant apart. It's that of one of the better-held molecules, so a weaker one may go sooner, and the last ones later. A method that has no value for it is given r²SCAN+rVV10's in the fates. Those and the uptakes are a freshly dosed layer's, before any co-reactant. A star marks what is bound to the surface, and ·H a molecule or ligand that has taken up a hydrogen.", "rates": {"about": "Rates are by transition-state theory, from each named method's energies on r²SCAN+rVV10's structures, with a value for each temperature. The spread is the range of the methods' logarithms. rev-vdW-DF2 and optB88-vdW are close kin, so their agreement shows little. Gases are ideal, with their translation, rigid rotation, symmetry number and spin. Calculated vibrations are r²SCAN+rVV10's harmonic ones, of the whole molecule and of the surface's light atoms that it engages. A small imaginary one counts as real, and any under 50 cm⁻¹ is raised to that. Estimated vibrations come from a rule of ours, which turns a gas's rigid motions into soft vibrations and is fitted to calculated ones, so their prefactors are only typical ones. On 919 calculated states, most of them outside that fit, it misses the free energy's thermal part by 12% on average (about 13-fold in a rate at 280 °C), and by far more with bulky ligands, so it's shifted to match a like calculated state where there is one. For a bulky precursor that is bonded or reacting on an insulator's layer, that shift instead comes from fits of ours to how tightly its structure is held, made on about 4,000 calculated states. With each face left out in turn, they miss those states' thermal part by 5% on average (about threefold in a rate at 250 °C). They're less sure in the most crowded states, and at a top that is no saddle. On a conductor's layer the same fits are used, and are less sure, since they were made on insulators. They're corrected there by half of their mean miss on the clean face, for that precursor or else for others. Every site is taken to cover 0.2 nm², to match the calculated one, to ignore its neighbours and to trap each molecule that strikes it while it's empty. Desorption follows from that by detailed balance. “At once” marks a constant over kT/h, about 10¹³ s⁻¹, where this theory fails and no spread is given. A reaction's rate is how fast an unreacted site is converted for good, if that were its only reaction. A product can fall back until its by-product leaves, or until a further step uses it up, which is assumed to take a second. Only the time that a site spends unreacted is counted, so a rate can exceed that step's. A layer's group that leaves as a molecule counts as lost only once it's in the gas. An H atom that splits off an arriving molecule on a metal is assumed not to return. The rate includes the wait for a molecule, so it can't exceed the collisions, and methods that all reach that limit may still differ on the barrier. Tunnelling, other conformers and a weakly bound molecule's free gliding are left out, so the spread isn't the whole error. These are single steps on an ideal face, and not rates of growth.", "celsius": [150, 250, 350], "pressures_Pa": {"precursor": 10, "inhibitor": 100, "co-reactant": 100}}, "surfaces": {"Ru(0001)": {"is": "bare Ru(0001)", "work_function_eV": {"r²SCAN+rVV10": 5.15}}, "SiOCH": {"is": "methylated amorphous SiO₂ (a model of SiOCH), with 2.8 Si–CH₃ and 1.4 OH per nm²", "note": "This is one patch of 1.5 nm² of one glass, whose sites differ from each other and from other patches'. It has strained small rings, and hollows about 5 Å deep. Its methyls are all on top, where a real low-k film also has them inside, and often pores.", "slab's_band_edges_from_the_vacuum_eV": {"r²SCAN+rVV10": {"highest_filled": -7.73, "lowest_empty": -1.43}, "HSE06-D3(BJ)": {"highest_filled": -8.57, "lowest_empty": -1.24}}}}, "precursor_on_the_clean_surfaces": {"Ru(0001)": {"doubts": ["Some of these results are doubtful; see the notes after them."], "whole_molecule": {"shortest_distances_Å": {"its Ru to the face's Ru": 2.6, "its C to the face's Ru": 2.1}, "its_most_stretched_bond": "Ru–C, by 100%", "bader_charge_of_the_bound_molecule_e": -0.73, "binding_energy_eV": {"r²SCAN+rVV10": -3.23, "rev-vdW-DF2": -2.71, "optB88-vdW": -2.52, "spread": "0.71 eV (22%)"}, "vibrations": "calculated", "desorption": {"log10_prefactor_per_second_at_250_C": 19.5, "log10_rate_constant_per_second": {"r²SCAN+rVV10": [-21.1, -13.4, -8.1], "rev-vdW-DF2": [-14.9, -8.3, -3.9], "optB88-vdW": [-12.7, -6.5, -2.3], "spread": [8.4, 6.9, 5.8]}}}, "fastest_reaction_by_r²SCAN+rVV10_at_250_C": {"equation": "Ru(EtCp)(dmpd) → C₁₄H₁₉Ru* + H*, by C–H scission", "doubts": ["Its top is the highest structure on the lowest way through all that DFT's search calculated, and may be no true saddle.", "Some of these results are doubtful; see the notes after them."], "sort": "scission of one of its C–H bonds", "lengths_at_its_top_Å": {"C–H, parting": 1.54}, "bader_charge_of_the_gas's_atoms_at_its_end_e": -1.09, "reaction_energy_eV": {"r²SCAN+rVV10": -3.53, "rev-vdW-DF2": -2.98, "optB88-vdW": -2.74, "spread": "0.79 eV (22%)"}, "vibrations": "calculated", "log10_prefactor_per_second_at_250_C": 13.0, "notes_on_the_results": {"doubts": ["An approximate top stands in for its transition state, so its rate is rough."]}}, "notes_on_the_results": {"doubts": ["The bound molecule comes within 2.5 Å of its periodic image, so its energy includes that contact.", "The bound molecule has a bond far longer than in the gas (Ru–C, by 100%), so it's only loosely called whole. Its binding, and the barriers that count from it, are those of a molecule that has already opened or partly come apart."]}}}, "inhibitor_on_the_clean_surfaces": {"Ru(0001)": {"whole_molecule": {"shortest_distances_Å": {"its O to the face's Ru": 2.14}, "bader_charge_of_the_bound_molecule_e": -0.06, "binding_energy_eV": {"r²SCAN+rVV10": -1.78, "rev-vdW-DF2": -1.46, "optB88-vdW": -1.57, "spread": "0.32 eV (18%)"}, "vibrations": "calculated", "desorption": {"log10_prefactor_per_second_at_250_C": 18.9, "log10_rate_constant_per_second": {"r²SCAN+rVV10": [-2.1, 2.0, 4.7], "rev-vdW-DF2": [1.8, 5.1, 7.3], "optB88-vdW": [0.4, 4.0, 6.4], "spread": [3.9, 3.1, 2.6]}}}, "fastest_reaction_by_r²SCAN+rVV10_at_250_C": {"equation": "BuPO₃H₂ → O₂P(OH)Bu* + H*, by O–H scission", "sort": "scission of its O–H bond", "lengths_at_its_top_Å": {"O–H, parting": 1.25}, "bader_charge_of_the_gas's_atoms_at_its_end_e": -0.94, "vibrations": "calculated", "log10_prefactor_per_second_at_250_C": 12.6}, "other_reactions": [{"equation": "BuPO₃H₂ → C₄H₁₀O₃P* + H*, by C–H scission", "doubts": ["Some of these results are doubtful; see the notes after them."], "notes_on_the_results": {"doubts": ["On its path the molecule comes near its periodic image, so the values include that contact.", "Its reaction energy is that of a lower form of the product, to which no way was calculated."]}}]}, "SiOCH": {"cell": "1.45 nm², 109 atoms before the gas, 1×1 k-points and 540 eV", "whole_molecule": {"shortest_distances_Å": {"its O to the face's H": 1.67, "its H to the face's O": 1.85}, "bader_charge_of_the_bound_molecule_e": 0.0, "binding_energy_eV": {"r²SCAN+rVV10": -1.29, "rev-vdW-DF2": -1.19, "optB88-vdW": -1.42, "HSE06-D3(BJ)": -1.35, "ωB97M-V": -1.29, "spread": "0.23 eV (18%)"}, "vibrations": "calculated", "desorption": {"log10_prefactor_per_second_at_250_C": 19.5, "log10_rate_constant_per_second": {"r²SCAN+rVV10": [5.1, 7.9, 9.7], "rev-vdW-DF2": [6.4, 8.9, 10.6], "optB88-vdW": [3.6, 6.6, 8.7], "HSE06-D3(BJ)": [4.4, 7.3, 9.3], "ωB97M-V": [5.1, 7.9, 9.7], "spread": [2.8, 2.3, 1.9]}}}, "fastest_reaction_by_r²SCAN+rVV10_at_250_C": {"equation": "OH* + BuPO₃H₂ → O₂P(OH)Bu* + H₂O", "sort": "condensation of its O–H with the face's O–H group", "lengths_at_its_top_Å": {"O–H, parting": 1.62, "Si–O, parting": 2.16, "H–O, forming": 1.0, "Si–O, forming": 1.68}, "reaction_energy_with_the_by_product_in_the_gas_eV": {"r²SCAN+rVV10": -0.32, "rev-vdW-DF2": -0.29, "optB88-vdW": -0.45, "HSE06-D3(BJ)": -0.42, "ωB97M-V": -0.37, "spread": "0.16 eV (50%)"}, "the_same_with_the_product_settled_to_a_lower_form_which_the_rates_do_not_use_eV": {"r²SCAN+rVV10": -0.58, "rev-vdW-DF2": -0.48, "optB88-vdW": -0.74, "HSE06-D3(BJ)": -0.67, "ωB97M-V": -0.69, "spread": "0.26 eV (45%)"}, "desorption_barrier_of_the_by_product_eV": {"r²SCAN+rVV10": 0.53, "rev-vdW-DF2": 0.46, "optB88-vdW": 0.53, "HSE06-D3(BJ)": 0.48, "ωB97M-V": 0.5, "spread": "0.07 eV (13%)"}, "vibrations": "calculated", "log10_prefactor_per_second_at_250_C": 11.7}, "other_reactions": [{"equation": "BuPO₃H₂ → O₂P(OH)Bu* + H*, by O–H scission, opening one of the face's Si–O bonds", "notes_on_the_results": {"doubts": ["At 250 °C its product mostly falls back.", "A path with a saddle 0.29 eV lower was passed over, for its poorer product or its other stages."]}}]}}, "inhibitor_layers": {"Ru(0001)": {"form": "a layer of PC₄H₁₀O₃ from BuPO₃H₂, held by O–Ru bonds (BuPO₃H₂ → PC₄H₁₀O₃* + ½ H₂)", "molecules_in_the_cell": 9, "molecules_per_nm2": 5.7, "height_Å": 8.9, "bonds_to_the_face": {"O–Ru": {"for_each_molecule": 2.3, "mean_Å": 2.16}}, "share_of_the_face_hidden_from_above": 1.0, "widest_opening_from_above_Å": 0.0, "widest_opening_with_one_missing_Å": 2.2, "energy_of_adding_the_first_eV": {"r²SCAN+rVV10": -2.27, "rev-vdW-DF2": -1.89, "optB88-vdW": -2.03, "spread": "0.38 eV (17%)"}, "loss_by_heat": {"equation": "2 PC₄H₁₀O₃* → P₂C₈H₁₈O₅* + H₂O*", "doubts": ["An acid's layer on a metal may also decompose by C–H scission, which wasn't searched, and so may go far sooner than this.", "Some of these results are doubtful; see the notes after them."], "vibrations": "calculated and estimated", "notes_on_the_results": {"doubts": ["By r²SCAN+rVV10 at 250 °C its product mostly falls back, so its rate of crossing is an upper limit on its decomposing by this path.", "Bonds other than its own changed too, and the energies include that.", "In 2 PC₄H₁₀O₃* → P₂C₈H₁₈O₅* + H₂O* nothing was followed to the gas. Its products lie where the path ended, which may be far above their lowest places. So the molecule may decompose nearly as fast as it crosses that top."]}}}, "SiOCH": {"form": "a layer of PC₄H₁₀O₃ from BuPO₃H₂, held by O–Si bonds, in place of some of the face's OH (BuPO₃H₂ + OH* → PC₄H₁₀O₃* + H₂O)", "doubts": ["Some of these results are doubtful; see the notes after them."], "molecules_in_the_cell": 1, "molecules_per_nm2": 0.7, "height_Å": 2.3, "bonds_to_the_face": {"O–Si": {"for_each_molecule": 1.0, "mean_Å": 1.64}}, "share_of_the_face_hidden_from_above": 0.27, "widest_opening_from_above_Å": 8.3, "face's_protons_left_in_the_cell": {"O–H": 1}, "energy_of_adding_the_first_eV": {"r²SCAN+rVV10": -0.58, "rev-vdW-DF2": -0.48, "optB88-vdW": -0.73, "HSE06-D3(BJ)": -0.67, "ωB97M-V": -0.69, "spread": "0.25 eV (43%)"}, "loss_by_H₂": {"equation": "C₄H₁₀O₃P* + H₂ → BuPO₃H₂ + H*", "reaction_energy_with_the_by_product_in_the_gas_eV": {"r²SCAN+rVV10": 1.68, "rev-vdW-DF2": 1.48, "optB88-vdW": 1.78, "HSE06-D3(BJ)": 1.64, "ωB97M-V": 1.73, "spread": "0.30 eV (18%)"}, "vibrations": "calculated", "log10_rate_per_molecule_per_second": {"r²SCAN+rVV10": [-16.1, -12.4, -9.9], "rev-vdW-DF2": [-15.3, -11.8, -9.4], "optB88-vdW": [-17.2, -13.3, -10.7], "HSE06-D3(BJ)": [-16.0, -12.4, -9.9], "ωB97M-V": [-18.9, -14.7, -11.9], "spread": [3.6, 2.9, 2.5]}}, "notes_on_the_results": {"doubts": ["The layer that we call full hides 27% of the face, not counting the face's own groups, and has an opening 8.3 Å wide. Molecules in another form might fill that."]}}}, "precursor_on_a_full_layer": {"Ru(0001)": {"whole_molecule": {"shortest_distances_Å": {"its C to an inhibitor's H": 2.65}, "height_of_its_Ru_above_the_undisturbed_layer's_highest_heavy_atom_Å": 3.0, "bader_charge_of_the_bound_molecule_e": 0.0, "binding_energy_eV": {"r²SCAN+rVV10": -0.6, "rev-vdW-DF2": -0.54, "optB88-vdW": -0.79, "spread": "0.25 eV (42%)"}, "vibrations": "estimated", "desorption": {"log10_rate_constant_per_second": {"r²SCAN+rVV10": ["at once", "at once", "at once"], "rev-vdW-DF2": ["at once", "at once", "at once"], "optB88-vdW": [10.8, 12.4, "at once"]}}}, "notes_on_the_results": {"doubts": ["The search met a form of the layer that lies 0.36 eV below the one that it was given, and its energies count from that."]}}, "SiOCH": {"cell": "1.45 nm², with 125 atoms in the slab and its layer, 1×1 k-points and a cutoff of 540 eV", "not_searched": ["The clean face's reaction O–H* + Ru(EtCp)(dmpd) → O–Ru(dmpd)* + EtCpH wasn't searched here."], "whole_molecule": {"shortest_distances_Å": {"its C to an inhibitor's H": 2.15}, "height_of_its_Ru_above_the_undisturbed_layer's_highest_heavy_atom_Å": 1.0, "bader_charge_of_the_bound_molecule_e": 0.03, "binding_energy_eV": {"r²SCAN+rVV10": -0.86, "rev-vdW-DF2": -0.77, "optB88-vdW": -1.13, "HSE06-D3(BJ)": -0.97, "ωB97M-V": -0.96, "spread": "0.36 eV (42%)"}, "vibrations": "estimated", "desorption": {"log10_prefactor_per_second_at_250_C": 18.9, "log10_rate_constant_per_second": {"r²SCAN+rVV10": [10.0, 11.7, 12.9], "rev-vdW-DF2": [11.0, 12.5, "at once"], "optB88-vdW": [6.8, 9.1, 10.7], "HSE06-D3(BJ)": [8.7, 10.7, 12.0], "ωB97M-V": [8.8, 10.7, 12.0], "spread": [4.2, 3.4, null]}}}}}, "precursor_on_a_layer_with_one_molecule_missing": {"Ru(0001)": {"whole_molecule": {"shortest_distances_Å": {"its C to an inhibitor's H": 2.69}, "height_of_its_Ru_above_the_undisturbed_layer's_highest_heavy_atom_Å": 2.1, "bader_charge_of_the_bound_molecule_e": 0.01, "binding_energy_eV": {"r²SCAN+rVV10": -0.58, "rev-vdW-DF2": -0.5, "optB88-vdW": -0.76, "spread": "0.26 eV (45%)"}, "vibrations": "estimated", "desorption": {"log10_rate_constant_per_second": {"r²SCAN+rVV10": ["at once", "at once", "at once"], "rev-vdW-DF2": ["at once", "at once", "at once"], "optB88-vdW": [11.2, 12.7, "at once"]}}}, "fastest_reaction_by_r²SCAN+rVV10_at_250_C": {"equation": "Ru(EtCp)(dmpd) → C₁₄H₁₉Ru* + H*, by C–H scission", "doubts": ["Its way in between the inhibitors wasn't followed all the way from the gas, and may have a higher point.", "Some of these results are doubtful; see the notes after them."], "sort": "scission of one of its C–H bonds", "lengths_at_its_top_Å": {"C–H, parting": 1.75}, "reaction_energy_eV": {"r²SCAN+rVV10": 0.57, "rev-vdW-DF2": 0.69, "optB88-vdW": 0.34, "spread": "0.35 eV (61%)"}, "vibrations": "estimated", "log10_prefactor_per_second_at_250_C": 11.5, "notes_on_the_results": {"doubts": ["Its saddle wasn't followed down to the reactants and the products.", "Its product has a RuC₁₄H₁₉ with no bond to the face or the layer. Whether that would stay wasn't calculated.", "The search met a form of the layer that lies 0.59 eV below the one that it was given, and its energies count from that."]}}, "notes_on_the_results": {"doubts": ["The search met a form of the layer that lies 0.59 eV below the one that it was given, and its energies count from that."]}}, "SiOCH": "The cell holds one molecule, so this is the clean surface."}, "comparison": {"about": "These are calculated steps on ideal slabs, and no forecast of whether or where a film grows, even where the methods agree. A rule that we built on such steps called 22 of 50 published cases of selective deposition rightly (44%), where always saying “no selectivity” gets 25. What follows comes from the same states as the rates above. The precursor's uptake is how often an empty site gains it for at least a second. Where the bound molecule stays that long, every collision is assumed to count, less any that a calculated saddle before that state turns back. Otherwise it's the collisions times the chance of its likeliest reaction that leaves its central atom there. It has a range where a product can fall back or carry that atom off, or where the whole molecule, if it ignored its neighbours, would fill most sites but leaves within a second, as the further step that uses that state up takes a second or no time. Where r²SCAN+rVV10 has a by-product leave within that second, its calculated exit is the further step, and gives no range. By our own criterion the inhibitor stays where a lone molecule takes the layer's form within 100 s at 100 Pa, and then can't return to the gas within a second. A form that loses an H to a metal, or an acidic one to a bare metallic nitride's N or a metal's adsorbed O (whose hop to the metal is assumed), stays instead unless it's over 0.2 eV uphill in free energy, with that H adsorbed or gone as H₂ at 0.1 Pa, and always where we lack the H's energy. The layer is then taken to be complete, unless heat removes one of its molecules, or takes one over the top of a scission on a metal (other than a β hydrogen's), within a second, which may only thin it, and the precursor then has no rate. Nor has it where a form that wouldn't last crosses such a top, or loses one of two fragments other than H, sooner than it returns to the gas. Otherwise, where no form stays the surface is taken to be clean, though a few molecules may still break there, and where only another form does, whose layer wasn't calculated, the precursor has no rate. A layer is full by our own cut-off on what a further molecule gains, and a missing molecule's site is as it was before the inhibitor came. Further bonds, cross-links and reactions of a molecule's leftover ligands are left out, and only a few sorts of loss were searched. A form that has given off a by-product is assumed not to return, though on a hydroxylated oxide it might, by taking a neighbouring OH's proton.", "the_inhibitor's_fate": {"Ru(0001)": {"note": "These leave out a possible way of decomposing, which wasn't searched.", "rev-vdW-DF2": ["stays", "stays", "thins or decomposes"], "optB88-vdW": ["stays", "stays", "thins or decomposes"]}, "SiOCH": {"note": "These leave out its decomposition, which has no calculated rate.", "r²SCAN+rVV10": ["stays", "stays", "stays"], "rev-vdW-DF2": ["stays", "stays", "stays"], "optB88-vdW": ["stays", "stays", "stays"], "HSE06-D3(BJ)": ["stays", "stays", "stays"], "ωB97M-V": ["stays", "stays", "stays"]}}, "log10_of_the_precursor's_uptake_on_Ru(0001)_over_that_on_SiOCH": {"without the inhibitor": {"r²SCAN+rVV10": ["11.2 to 12.7", 11.0, 9.5], "rev-vdW-DF2": ["11.8 to 13.3", 10.9, 9.7], "optB88-vdW": ["7.4 to 8.9", 7.7, 6.8], "spread": [3.3, 2.9]}}, "at_250_C": {"the inhibitor": "By r²SCAN+rVV10, on Ru(0001) the inhibitor stays, and on SiOCH it stays. On Ru(0001) the layer may decompose far sooner than calculated, by a scission that wasn't searched. On Ru(0001) no rate is given for the layer's loss by H₂. On SiOCH the layer that we call full hides only 27% of the face, not counting any groups of the face's own. On SiOCH no rate is given for the layer's loss by heat. The film's own surface is like Ru(0001), so in this model further doses of the inhibitor would fare on the film as they do there.", "without the inhibitor": "By r²SCAN+rVV10, on Ru(0001) the precursor binds by 3.2 eV and stays, and is assumed to be taken up at every collision, which is an upper limit, as any barrier on its way in is left out. On Ru(0001) its bound state already has a bond far longer than in the gas, and so is partly reacted. On SiOCH the precursor is taken up by reacting (O–H* + Ru(EtCp)(dmpd) → O–Ru(EtCp)* + Hdmpd), at about 10^-7 s⁻¹. On SiOCH that reaction may have an easier way than the one that is given, so the rate may be too low. Its calculated uptake is at least tenfold faster on Ru(0001) by all 3 methods."}}, "run_times": {"about": "Measured hours of all the calculations that this pair draws on, most of which other records share. A card is a GPU.", "programs": ["dft", "dft", "PET-MAD-S 1.6.0", "dft-python", "simple-dftd3 1.7"], "r²SCAN+rVV10": {"core_hours": 2675.82, "card_hours": 0.28}, "rev-vdW-DF2": {"core_hours": 286.93}, "optB88-vdW": {"core_hours": 289.77}, "HSE06-D3(BJ)": {"core_hours": 21.6, "card_hours": 0.17}, "ωB97M-V": {"core_hours": 114.55, "card_hours": 0.34}, "searches, and other runs": {"core_hours": 1214.05, "card_hours": 0.33}}}